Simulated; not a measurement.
{"material": "amorphous TiZrO₄ on Ge", "family": "amorphous insulators on silicon, germanium and other cubic channels", "design": {"channel": "Ge", "host": "Ti", "guest": "Zr", "share": 0.5, "nitrogen": 0}, "what": "one cell of amorphous TiZrO₄", "formula": "Ti17Zr17O68", "method": "Quenched from the melt with the learned potential PET-MAD, which also gave the vibrations, and relaxed with its cell in r²SCAN (our DFT code). The gap with vibrations is from one snapshot, so its difference from the gap at rest is noisy. A gap is at Γ. It passes over one filled level for every 20 anions, and up to as many empty ones that are spread over fewer than ten atoms. The optical permittivity is from r²SCAN in VASP.", "check_against_measurements": {"summary": "This method failed its check, against internal photoemission from one group on 12 channels and photoemission from seven groups on silicon. Between channels, a change in the insulator's conduction edge over the channel's valence edge was 0.68 eV off (root mean square), where 0.5 was allowed and predicting no change gives 0.70. A change of insulator was 0.69 eV off for electrons, against 0.64, and 0.87 for holes, against 0.92. Without silica, both were about twice as far off as predicting no change. Against internal photoemission, the conduction edges of insulators other than silica lay 0.5 eV too low on silicon, on average, and 0.5 eV too high on germanium. Barriers for holes were 0.7 eV too high on average, and Al₂O₃'s and HfO₂'s on silicon 0.9 to 2.3 eV too high. Nine of the alloy channels weren't compared, SiGe among them. The channel's gap, which the barrier for electrons subtracts, is unchecked, as are the density, the permittivity and the bonds.", "properties": {}}, "caveats": ["By our own rule, a cell is partly crystallised if its cations' strongest Bragg peak is over half a perfect crystal's. Glassy ones have 0.15 to 0.4 of it, and some lie between.", "The hybrid's gaps of these glasses can miss those of real films by about 2 eV either way. Silica's is 9.9 eV against a measured 8.9 (Afanas'ev and Stesmans, 2000)."], "quench_ps": 14.1, "partly_crystallised": false, "density_g_cm3": 4.074, "optical_permittivity_zz": 4.355, "gap_ev": {"r2scan": 3.688, "hse06": 4.893, "dielectric_dependent_pbe0": 5.466, "dielectric_dependent_pbe0_with_vibrations": 5.246}, "cations": {"Ti": {"anions_around": 5.294, "median_bond_angstrom": 1.895}, "Zr": {"anions_around": 6.294, "median_bond_angstrom": 2.136}}, "largest_force_left_ev_angstrom": 0.045, "structure_from_learned_potential": {"lattice_angstrom": [[11.149, 0.0, 0.0], [0.0, 11.149, 0.0], [0.0, 0.0, 11.149]], "sites_fractional": [["O", 0.919, 0.4589, 0.7965], ["Ti", 0.654, 0.0943, 0.2255], ["Ti", 0.9192, 0.7548, 0.3604], ["Ti", 0.6788, 0.4959, 0.4014], ["O", 0.0081, 0.8896, 0.6959], ["O", 0.066, 0.3964, 0.3634], ["O", 0.3018, 0.0453, 0.0144], ["Ti", 0.0406, 0.8876, 0.8597], ["Ti", 0.2899, 0.9697, 0.8654], ["Zr", 0.6918, 0.7126, 0.6077], ["O", 0.8384, 0.2354, 0.9305], ["O", 0.9404, 0.9098, 0.3986], ["Ti", 0.8519, 0.6941, 0.9008], ["Zr", 0.2356, 0.2351, 0.13], ["O", 0.2749, 0.867, 0.7129], ["O", 0.0052, 0.6969, 0.8234], ["O", 0.1837, 0.8419, 0.9339], ["O", 0.0742, 0.7429, 0.2879], ["Zr", 0.3203, 0.7615, 0.3991], ["O", 0.6231, 0.2098, 0.107], ["Zr", 0.6422, 0.7598, 0.2652], ["Ti", 0.8213, 0.5179, 0.159], ["O", 0.5412, 0.6724, 0.7154], ["O", 0.1572, 0.4801, 0.8889], ["O", 0.0815, 0.4576, 0.6282], ["O", 0.2734, 0.3398, 0.527], ["O", 0.6057, 0.0471, 0.8719], ["O", 0.1736, 0.6519, 0.6849], ["O", 0.0155, 0.2255, 0.7536], ["Ti", 0.4232, 0.6821, 0.0506], ["O", 0.6815, 0.5602, 0.24], ["O", 0.1703, 0.866, 0.4953], ["Zr", 0.5679, 0.0039, 0.4776], ["O", 0.9271, 0.5841, 0.2638], ["O", 0.6486, 0.0947, 0.6117], ["O", 0.9733, 0.7934, 0.0088], ["O", 0.6628, 0.4911, 0.8405], ["Ti", 0.1615, 0.2673, 0.4135], ["O", 0.1366, 0.0337, 0.8337], ["O", 0.8697, 0.3669, 0.1669], ["O", 0.3288, 0.8005, 0.1133], ["O", 0.5092, 0.3203, 0.6218], ["Zr", 0.9485, 0.3289, 0.6327], ["O", 0.7415, 0.0188, 0.0729], ["O", 0.982, 0.2331, 0.4879], ["O", 0.1817, 0.1008, 0.4757], ["Ti", 0.0049, 0.153, 0.8994], ["O", 0.4276, 0.1237, 0.5446], ["O", 0.7998, 0.136, 0.283], ["Ti", 0.263, 0.4808, 0.0234], ["O", 0.7731, 0.3266, 0.6816], ["O", 0.2362, 0.9077, 0.2676], ["Zr", 0.4401, 0.2793, 0.4375], ["O", 0.2919, 0.2963, 0.3156], ["O", 0.3535, 0.6848, 0.5553], ["O", 0.7456, 0.6941, 0.4164], ["O", 0.478, 0.733, 0.3255], ["O", 0.2317, 0.5883, 0.3908], ["O", 0.935, 0.0002, 0.9284], ["Ti", 0.3627, 0.9784, 0.1514], ["O", 0.4001, 0.9155, 0.4749], ["O", 0.0811, 0.1722, 0.2788], ["O", 0.537, 0.4188, 0.39], ["O", 0.6236, 0.8637, 0.571], ["O", 0.7961, 0.3893, 0.4095], ["Zr", 0.2485, 0.5188, 0.5656], ["Zr", 0.5972, 0.8967, 0.974], ["Zr", 0.549, 0.4778, 0.704], ["Zr", 0.9082, 0.2722, 0.3171], ["O", 0.8299, 0.5699, 0.0051], ["O", 0.5248, 0.9748, 0.1255], ["Ti", 0.0633, 0.5432, 0.7829], ["Zr", 0.536, 0.162, 0.7203], ["O", 0.3296, 0.3331, 0.0136], ["Ti", 0.081, 0.7786, 0.6083], ["O", 0.6443, 0.9384, 0.3212], ["Ti", 0.7749, 0.3749, 0.8336], ["O", 0.6527, 0.535, 0.5654], ["O", 0.3539, 0.6172, 0.9135], ["Ti", 0.876, 0.9104, 0.0872], ["O", 0.37, 0.511, 0.7016], ["O", 0.3716, 0.0707, 0.7561], ["Zr", 0.3686, 0.7076, 0.7504], ["O", 0.1658, 0.4088, 0.1461], ["O", 0.8213, 0.8058, 0.2082], ["O", 0.9738, 0.7011, 0.5156], ["O", 0.5786, 0.7379, 0.0865], ["O", 0.7889, 0.7062, 0.7521], ["O", 0.4402, 0.844, 0.8909], ["Zr", 0.091, 0.9913, 0.3437], ["O", 0.0931, 0.2009, 0.0185], ["O", 0.6187, 0.2687, 0.8529], ["O", 0.7625, 0.8231, 0.9566], ["Zr", 0.1392, 0.8004, 0.1162], ["Zr", 0.1081, 0.5452, 0.2612], ["Ti", 0.6888, 0.1635, 0.9682], ["O", 0.1519, 0.6242, 0.0994], ["O", 0.5594, 0.1572, 0.3524], ["O", 0.0196, 0.9523, 0.165], ["O", 0.3396, 0.1121, 0.2264], ["O", 0.3811, 0.5524, 0.1285], ["Zr", 0.2906, 0.005, 0.5863]]}, "structure_after_r2scan": {"lattice_angstrom": [[10.906, 0.123, -0.327], [0.123, 11.662, 0.235], [-0.327, 0.235, 11.08]], "sites_fractional": [["O", 0.9138, 0.4284, 0.802], ["Ti", 0.6596, 0.0942, 0.2431], ["Ti", 0.9221, 0.7584, 0.368], ["Ti", 0.6754, 0.4794, 0.3966], ["O", 0.0155, 0.8479, 0.7057], ["O", 0.0698, 0.3996, 0.3502], ["O", 0.3823, 0.9896, 0.9889], ["Ti", 0.0435, 0.9164, 0.8486], ["Ti", 0.3004, 0.9475, 0.8502], ["Zr", 0.6856, 0.7198, 0.6032], ["O", 0.8302, 0.2403, 0.9516], ["O", 0.9521, 0.9071, 0.3835], ["Ti", 0.8505, 0.7055, 0.9048], ["Zr", 0.2218, 0.2499, 0.133], ["O", 0.2741, 0.8521, 0.7061], ["O", 0.9951, 0.6367, 0.8739], ["O", 0.1852, 0.851, 0.9321], ["O", 0.1351, 0.7376, 0.2888], ["Zr", 0.3062, 0.7705, 0.3882], ["O", 0.6007, 0.1902, 0.1092], ["Zr", 0.6353, 0.7891, 0.2713], ["Ti", 0.8146, 0.5577, 0.1723], ["O", 0.5346, 0.6602, 0.6896], ["O", 0.1696, 0.4538, 0.8862], ["O", 0.0576, 0.4577, 0.6245], ["O", 0.2644, 0.343, 0.5271], ["O", 0.6013, 0.0483, 0.8832], ["O", 0.1663, 0.6349, 0.7091], ["O", 0.9685, 0.2151, 0.7409], ["Ti", 0.4213, 0.6799, 0.0544], ["O", 0.6853, 0.5889, 0.2686], ["O", 0.1723, 0.883, 0.4859], ["Zr", 0.5746, 0.0052, 0.4918], ["O", 0.9443, 0.6113, 0.267], ["O", 0.6541, 0.1001, 0.6233], ["O", 0.9707, 0.8105, 0.9862], ["O", 0.6464, 0.482, 0.8381], ["Ti", 0.1573, 0.2677, 0.4267], ["O", 0.1505, 0.0279, 0.806], ["O", 0.8394, 0.407, 0.1869], ["O", 0.3308, 0.7958, 0.1229], ["O", 0.4996, 0.3162, 0.6174], ["Zr", 0.9187, 0.3418, 0.6207], ["O", 0.751, 0.0268, 0.0885], ["O", 0.9929, 0.2466, 0.4908], ["O", 0.1801, 0.1023, 0.4683], ["Ti", 0.9755, 0.1705, 0.8983], ["O", 0.4274, 0.1218, 0.5427], ["O", 0.7981, 0.1601, 0.2925], ["Ti", 0.2746, 0.4791, 0.0233], ["O", 0.7365, 0.3551, 0.6744], ["O", 0.2483, 0.9278, 0.2675], ["Zr", 0.4396, 0.2721, 0.4377], ["O", 0.2905, 0.2707, 0.3203], ["O", 0.2925, 0.6982, 0.5559], ["O", 0.7682, 0.7394, 0.4291], ["O", 0.4847, 0.745, 0.3486], ["O", 0.2591, 0.5633, 0.389], ["O", 0.9313, 0.0191, 0.9147], ["Ti", 0.373, 0.97, 0.1546], ["O", 0.4066, 0.9161, 0.4748], ["O", 0.0649, 0.1814, 0.2709], ["O", 0.546, 0.3951, 0.3728], ["O", 0.6281, 0.8734, 0.6016], ["O", 0.8122, 0.3895, 0.4404], ["Zr", 0.2254, 0.5179, 0.5642], ["Zr", 0.576, 0.8959, 0.9769], ["Zr", 0.5562, 0.4714, 0.6781], ["Zr", 0.9104, 0.2905, 0.3167], ["O", 0.7987, 0.6001, 0.0143], ["O", 0.5425, 0.9416, 0.1628], ["Ti", 0.0555, 0.5233, 0.7929], ["Zr", 0.532, 0.1584, 0.7211], ["O", 0.339, 0.3379, 0.032], ["Ti", 0.119, 0.7727, 0.609], ["O", 0.6687, 0.9514, 0.3492], ["Ti", 0.7603, 0.3697, 0.8362], ["O", 0.6481, 0.5486, 0.5372], ["O", 0.3541, 0.6075, 0.9158], ["Ti", 0.8667, 0.9093, 0.0794], ["O", 0.3713, 0.5093, 0.6827], ["O", 0.3827, 0.0472, 0.7447], ["Zr", 0.3674, 0.6896, 0.7488], ["O", 0.1677, 0.4198, 0.1419], ["O", 0.8192, 0.8059, 0.2006], ["O", 0.02, 0.6966, 0.5025], ["O", 0.5752, 0.7389, 0.094], ["O", 0.7912, 0.6996, 0.7482], ["O", 0.4473, 0.8122, 0.8774], ["Zr", 0.0913, 0.0015, 0.3297], ["O", 0.1015, 0.2001, 0.0021], ["O", 0.6151, 0.2611, 0.8523], ["O", 0.7483, 0.8398, 0.953], ["Zr", 0.1381, 0.7942, 0.1079], ["Zr", 0.1269, 0.5493, 0.2575], ["Ti", 0.6785, 0.1581, 0.9793], ["O", 0.1486, 0.6285, 0.0885], ["O", 0.5547, 0.1501, 0.3559], ["O", 0.0213, 0.942, 0.1571], ["O", 0.3377, 0.114, 0.1704], ["O", 0.388, 0.5559, 0.1384], ["Zr", 0.2938, 0.9987, 0.5771]]}, "run_times": ["r²SCAN and HSE06 on the channel's crystal in our DFT code (8 atoms): 44 s on 16 vCPUs (Intel Xeon).", "melt, quench and vibrations of the glass with PET-MAD, 6 runs (102 atoms): 2,194 to 2,391 s each on 4 vCPUs (AMD EPYC).", "r²SCAN relaxation of the glass in our DFT code, 6 runs (102 atoms): 197 to 499 s each on 16 vCPUs (AMD EPYC, Intel Xeon).", "levels of the glass in our DFT code, once with HSE06 and twice with dielectric-dependent PBE0, 6 runs (102 atoms): 235 to 351 s each on 16 vCPUs (AMD EPYC, Intel Xeon).", "melt and quench of the insulator on the channel with PET-MAD, 10 runs (230 atoms): 621 to 3,960 s each on 16 vCPUs (AMD EPYC, Intel Xeon).", "r²SCAN relaxation of the stack in our DFT code, 10 runs (230 atoms): 264 to 500 s each on 16 vCPUs (AMD EPYC, Intel Xeon)."]}